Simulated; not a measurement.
{"formula": "YScSi4CN6", "space_group": "P6_3mc", "property": "elastic stiffness", "method": {"name": "r²SCAN, from the stresses under small strains with the atoms relaxed, at 0 K", "program": "dft", "known_error": "In our tests of r²SCAN on semiconductors and insulators without moments, the bulk modulus was typically 6% from the measured one (167 crystals), and the shear modulus 4%, mostly too high (57)."}, "notes": ["The remaining notes are on the crystal's structure and ground state.", "The gap in r²SCAN is typically 20 to 30% too narrow, by our tests."], "caution": "Some of these results are doubtful; see the notes after them.", "structure": {"cell": {"a": 5.858, "c": 9.842}, "sites": [["Y", "2b", "1/3", "2/3", 0], ["Sc", "2b", "1/3", "2/3", 0.3353], ["Si", "2a", 0, 0, 0.3983], ["Si", "6c", 0.1692, 0.8308, 0.6388], ["C", "2a", 0, 0, 0.2106], ["N", "6c", 0.1587, 0.8413, 0.4619], ["N", "6c", 0.4979, 0.5021, 0.6849]], "relaxed_in": "r²SCAN", "starting_structure": "a calculated one from the Open Quantum Materials Database"}, "values": {"bulk_modulus_GPa": null, "shear_modulus_GPa": null, "young_modulus_GPa": null, "poisson_ratio": null, "elastically_stable": null, "elastic_constants_GPa": null, "density_g_per_cm3": 3.89}, "ground_state": {"method": "r²SCAN", "program": "dft", "energy_above_hull_meV_per_atom": 36, "magnetic_order": "none"}, "notes_on_the_results": {"notes": ["A strain of about 1% moves atoms by up to 0.30 Å, and that cell ends about 2 meV per atom below the relaxed crystal. So the crystal is unstable, or only a small barrier keeps it from a lower structure, and there are no reliable elastic constants. Atoms of the site Y move furthest, one of them roughly along [1−10], under the strain ε₁ = +0.2%, ε₂ = +0.8%, ε₄ = +0.7%, ε₅ = −1.3%, ε₆ = +0.9% (x along a and y in the plane of a and b).", "A linear fit to the stresses all the same gives, in GPa, C₁₁ = 393, C₁₂ = 109, C₁₃ = 80.5, C₃₃ = 348, C₄₄ = 64.5 (atoms relaxed under strains of about 1%, x along a and y in the plane of a and b). Hill's mean of those gives a bulk modulus of 185 GPa and a shear modulus of 104 GPa. These numbers may be far off, and don't count as results.", "That fit includes the lower structure's stress, so its numbers aren't this crystal's."]}, "run_times": {"this_property": ["r²SCAN relaxation in a fixed cell for the elastic constants, 4 runs (26 atoms, 75 k-points): from 13 s (5 steps) to 32 s (7 steps) on 16 vCPUs (AMD EPYC), summing to 92 s."]}}